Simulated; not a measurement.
{"subject": "Segregation of C as an interstitial to the Σ7 (321)[-111] symmetric tilt boundary of RuAl (CsCl type)", "series": ["Guests as interstitials at the Σ7 (321)[-111] symmetric tilt boundary of RuAl (CsCl type), in which the guest changes", "C as an interstitial at the grain boundaries of RuAl (CsCl type), in which the boundary changes"], "method": "Plane-wave PAW r²SCAN, at a cutoff of 450 eV, with no spin–orbit coupling, zero-point energy or entropy. The periodic cell has 180 sites and one guest for every 1.00 nm² of the boundary, 9.4 Å from its images. Its size is fixed, and its second boundary, whose atoms are held, is 12.2 Å away. The learned potential PET-MAD proposed forms at the boundary from 66 starts. r²SCAN relaxed 6 of those forms, mostly the likeliest to be lowest. The perfect crystal, in a cell of 128 sites, was searched likewise. Throughout, the perfect crystal included, the guest is an added atom. It may prefer another sort of site, which isn't compared here. A guest beside a vacancy wasn't tried, and a large one may lie lower there. Relaxations ran to 0.015 eV/Å, looser than the program's default, on 4 k-points with a Gaussian smearing of 0.25 eV. Each energy is a single point on 23 k-points, at a smearing of 0.15 eV, with a search for lower electronic states, extrapolated to no smearing. In those the program solves a few k-points and interpolates to the rest, which isn't its default, and the search's trials take a coarser mesh. The other cells' meshes are about as dense. The other methods are such single points on r²SCAN's lowest structures, scaled to their own volume of RuAl: PBEsol (390 eV, lengths × 0.9975) and RPBE (390 eV, lengths × 1.0131). Neighbours are an element's atoms up to 1.25 times as far as its nearest. A segregation energy is a form's energy less that of the guest's lowest form in the perfect crystal, so a negative one means that the boundary binds it. Whether the guest would dissolve or precipitate isn't tested.", "known_errors": "In our tests on 6 cases in conducting compounds, twice the area moved the lowest segregation energy by 0.03 eV on average (3% of the mean size, and at most 0.05 eV), and the change in the work of separation by 0.02 eV on average (2% of the mean size, and at most 0.03 eV). Harder searches on other potentials found a form over 0.05 eV lower, in the bulk or at the boundary, in 1 of 20 random cases, and on the faces in 1 of 20. The wider cells were of NiAl, RuAl and TiN, the searches were in those, ZrN and TaN, and neither had a silicide or an antisite. An added guest in a conducting compound has many forms. ", "lab_check": "Too few measurements could be compared to pass or fail our segregation energies in conducting compounds. Against the only one, a loosely measured free energy in NiAl, r²SCAN bound the guest too strongly, by 438% of the measured size.", "clean_boundary": {"method": "r²SCAN", "crystal": "CsCl type", "sigma": 7, "disorientation_deg": 38.21, "energy_J_m2": 1.542, "excess_volume_A": 0.24, "work_of_separation_J_m2": 3.82, "roomiest_hole_radius_A": 1.94, "roomiest_hole_radius_in_the_bulk_A": 1.67, "repeat_in_coincidence_cells": 1, "found_by": "A search of 764 trials on interatomic potentials, ranked by the learned PET-MAD, varied the grains' slide, the boundary's number of atoms and its repeat, at the crystal's composition. r²SCAN relaxed the lowest candidates, and this is the lowest of those that ended soundly, or the simplest that ties with it."}, "in_the_perfect_crystal": [{"form": "interstitial", "r²SCAN": {"nearest_site_of_the_clean_cell_A": 1.49, "guest_to_neighbours_A": {"Al": [1.93, 1.93], "Ru": [2.02, 2.02, 2.02, 2.02]}, "guest_Voronoi_volume_A3": 7.9, "largest_move_of_the_host_A": 0.44, "guest_Bader_charge_e": -1.61}}, {"form": "interstitial", "r²SCAN": {"nearest_site_of_the_clean_cell_A": 1.49, "guest_to_neighbours_A": {"Ru": [1.78, 1.78], "Al": [2.2, 2.2, 2.2, 2.2]}, "guest_Voronoi_volume_A3": 8.6, "largest_move_of_the_host_A": 0.29, "guest_Bader_charge_e": -1.57, "above_the_lowest_eV": 1.33}}], "at_the_boundary": [{"form": "interstitial, on the plane", "such_places_per_nm2": 3.0, "r²SCAN": {"nearest_site_of_the_clean_cell_A": 1.82, "guest_to_neighbours_A": {"Ru": [1.97, 1.97, 1.98, 1.99], "Al": [2.05, 2.06]}, "guest_Voronoi_volume_A3": 8.1, "largest_move_of_the_host_A": 0.24, "guest_Bader_charge_e": -1.45, "segregation_energy_eV": -1.19}}, {"form": "interstitial, 1.1 Å from the plane", "such_places_per_nm2": 3.0, "r²SCAN": {"nearest_site_of_the_clean_cell_A": 1.85, "guest_to_neighbours_A": {"Ru": [1.91, 1.91, 2.09, 2.36], "Al": [2.08, 2.18]}, "guest_Voronoi_volume_A3": 9.5, "largest_move_of_the_host_A": 0.31, "guest_Bader_charge_e": -1.31, "segregation_energy_eV": -0.81}}, {"form": "interstitial, 1.6 Å from the plane", "such_places_per_nm2": 3.0, "r²SCAN": {"nearest_site_of_the_clean_cell_A": 1.47, "guest_to_neighbours_A": {"Ru": [1.96, 1.99, 2.07, 2.13], "Al": [2.05, 2.19]}, "guest_Voronoi_volume_A3": 9.1, "largest_move_of_the_host_A": 0.77, "guest_Bader_charge_e": -1.34, "segregation_energy_eV": -0.73}}, {"form": "interstitial, 1.3 Å from the plane", "such_places_per_nm2": 3.0, "r²SCAN": {"nearest_site_of_the_clean_cell_A": 1.55, "guest_to_neighbours_A": {"Ru": [1.93, 1.94, 2.1, 2.26], "Al": [2.06, 2.13]}, "guest_Voronoi_volume_A3": 9.3, "largest_move_of_the_host_A": 0.76, "guest_Bader_charge_e": -1.38, "segregation_energy_eV": -0.69}}, {"form": "interstitial, 1.4 Å from the plane", "such_places_per_nm2": 3.0, "r²SCAN": {"nearest_site_of_the_clean_cell_A": 1.72, "guest_to_neighbours_A": {"Ru": [1.97, 2.0, 2.07, 2.14], "Al": [2.05, 2.19]}, "guest_Voronoi_volume_A3": 9.2, "largest_move_of_the_host_A": 0.36, "guest_Bader_charge_e": -1.34, "segregation_energy_eV": -0.63}}], "lowest_form": {"segregation_energy_eV": {"r²SCAN": -1.19, "PBEsol": -1.22, "RPBE": -1.15}, "agreement": "The methods agree on the sign. In r²SCAN, PBEsol and RPBE the boundary binds the guest. They span 0.07 eV, or 6% of the largest."}, "cohesion": {"method": "The cell is parted at the weakest cut that was found for the clean boundary (others may be as weak) by 13 Å of vacuum, with a dipole correction, and relaxed. The change in the work of separation is the guest's energy on the faces less that in its lowest form at the boundary (Rice and Wang's measure), so a positive one strengthens it and a negative one embrittles it. This is ideal brittle parting, with no plasticity, and it matters only as far as the guest gathers there. r²SCAN relaxed 2 of the potential's forms on the faces.", "lab_check": "Too few measurements could be compared to pass or fail our changes to cohesion in conducting compounds. r²SCAN had the right sign for 0 of 2 guests that mechanical tests find to strengthen NiAl's boundaries, or for 2 of 2 with the guest left where the cut finds it. No other compound was checked.", "doubts": ["Some of these results are doubtful; see the notes after them."], "with_the_guest_in_its_lowest_form_on_or_just_under_either_face": {"form": "added, in the outermost plane of a face that ends in Al and Ru", "r²SCAN": {"guest_to_neighbours_A": {"Ru": [1.93, 1.95, 1.97], "Al": [2.09]}, "largest_move_of_the_host_A": 0.33, "guest_Bader_charge_e": -0.95, "change_in_work_function_eV": 0.06, "segregation_energy_eV": -1.53}, "change_in_work_of_separation_eV_per_guest": {"r²SCAN": -0.35, "PBEsol": -0.36, "RPBE": -0.41}, "at_this_coverage": {"r²SCAN": {"J_m2": -0.06, "percent_of_the_clean_work": -1.5}}, "agreement": "The methods agree on the sign. In r²SCAN, PBEsol and RPBE it lowers the work of separation of the boundary. They span 0.06 eV, or 15% of the largest."}, "with_the_guest_left_where_that_cut_finds_it": "the same form", "notes_on_the_results": {"doubts": ["In r²SCAN, on the faces, the cell without the guest is magnetic, which may be an artefact."]}}, "structure": {"about": "The lowest form at the boundary, relaxed in r²SCAN, in Å, from the guest outwards. The boundary is normal to z.", "cell": [[8.611, -6.444, 0.0], [6.889, 6.444, 0.0], [0.0, 0.0, 24.395]], "atoms": "C 0.00 0.00 0.00; Ru -1.39 -0.18 -1.39; Ru -1.41 -0.07 1.38; Ru 0.30 1.96 -0.15; Ru 0.27 -1.97 0.04; Al 1.34 -0.16 1.54; Al 1.36 -0.27 -1.52; Al -2.32 1.96 -0.14; Al -2.27 -2.08 0.03; Al -0.42 1.59 -2.92; Al -0.66 -2.49 2.26; Al -0.45 1.69 2.97; Al -0.60 -2.62 -2.19; Al 2.93 1.95 -0.14; Al 2.92 -2.06 0.04; Ru 0.34 -0.75 -3.73; Ru 0.31 -0.62 3.76; Ru 1.96 -2.55 2.21; Ru 2.15 1.60 -2.84; Ru 2.13 1.74 2.84; Ru 2.02 -2.65 -2.13; Ru 3.84 -0.09 1.32; Ru 3.87 -0.19 -1.31; Al -3.97 -0.21 -1.38; Al -3.99 -0.10 1.39; Ru -3.03 1.59 -2.84; Al -2.26 -0.76 -3.76; Al -0.54 4.43 0.04; Al -2.28 -0.62 3.79; Ru -3.04 1.72 2.84; Al 1.18 -4.42 -0.08; Ru -1.44 3.80 -2.12; Al 1.11 3.86 -2.22; Ru -3.16 -2.60 -2.14; Ru -3.22 -2.48 2.20; Ru -1.39 -4.49 -0.03; Al 1.04 3.99 2.29; Ru -1.52 3.93 2.20; Al 2.90 -0.63 3.76; Al 2.93 -0.76 -3.72; Ru -4.87 1.98 -0.03; Ru -4.88 -2.12 0.05; Al 1.25 1.11 -5.25; Ru 0.41 -4.74 2.83; Ru -1.36 1.10 -5.28; Al 1.20 1.24 5.29; Al 1.13 -2.92 4.60; Al 1.18 -3.05 -4.54; Al 4.49 -2.48 2.28; Ru -1.44 -2.93 4.57; Ru 0.43 -4.87 -2.81; Ru -1.40 1.23 5.32; Ru -1.39 -3.06 -4.53; Ru 0.33 3.39 -4.54; Al 4.56 -2.61 -2.21; Al 4.74 1.59 -2.85; Al 4.72 1.69 2.88; Ru 0.28 3.52 4.58; Ru 5.48 -2.09 0.06; Al -2.26 3.40 -4.54; Ru -4.83 -0.74 -3.71; Ru -4.85 -0.61 3.74; Al -2.31 3.52 4.61; Al -0.53 -1.22 -6.10; Al -0.57 -1.08 6.14; Al 2.91 3.40 -4.55; Al 2.86 3.53 4.61; Al -5.58 1.58 -2.87; Al -5.61 1.68 2.91; Al 6.39 -0.10 1.41; Ru 2.02 -1.07 6.13; Ru 2.06 -1.21 -6.09; Al 6.42 -0.22 -1.38; Ru 3.82 1.10 -5.25; Ru 3.73 -2.93 4.59; Ru 3.77 1.23 5.29; Ru -6.50 -0.15 -1.30; Al -3.93 1.10 -5.25; Ru 3.77 -3.06 -4.54; Ru -6.53 -0.08 1.32; Ru 5.49 -0.62 3.74; Ru 5.52 -0.74 -3.70; Al -3.97 1.24 5.29; Al -0.53 5.68 -3.70; Al -0.55 5.82 3.74; Ru -3.11 -1.21 -6.11; Ru -3.15 -1.07 6.14; Al -0.52 -5.21 5.28; Al -0.48 -5.34 -5.24; Al -0.56 2.92 -6.95; Al -0.60 3.07 6.97; Ru 0.38 0.65 -7.64; Ru 2.04 -5.21 5.30; Ru 0.31 0.79 7.69; Al 4.61 -1.07 6.13; Ru 0.27 -3.38 6.97; Al 4.65 -1.21 -6.09; Ru 0.32 -3.52 -6.92; Ru 2.04 2.93 -6.93; Ru 1.99 3.07 6.97; Al -2.20 0.64 -7.63; Al -2.27 0.78 7.69; Al -2.32 -3.38 6.96; Al -2.28 -3.52 -6.94; Ru -3.13 2.93 -6.93; Ru -1.38 5.24 -6.09; Al 2.97 0.64 -7.61; Al 2.90 0.78 7.68; Al 2.84 -3.38 6.97; Ru -3.17 3.07 6.97; Ru -1.42 5.38 6.13; Al 2.88 -3.52 -6.94; Al -5.69 -1.20 -6.10; Ru -6.53 1.10 -5.25; Al -5.73 -1.06 6.13; Al 1.20 -1.68 -8.47; Al 1.15 -1.51 8.51; Ru -1.39 -1.68 -8.48; Ru -1.44 -1.53 8.51; Ru -4.79 0.65 -7.64; Ru -4.86 0.79 7.69; Ru 3.73 -1.53 8.51; Ru 3.77 -1.68 -8.48; Ru 5.55 0.65 -7.64; Ru 5.48 0.79 7.69; Al -3.97 -1.68 -8.47; Al -4.02 -1.51 8.51; Al 1.18 -5.67 7.68; Al 1.25 -5.81 -7.62; Al 1.11 2.46 -9.34; Ru 0.33 4.77 -8.48; Al 1.06 2.59 9.37; Ru -1.48 2.43 -9.39; Ru 0.28 4.92 8.51; Ru -1.51 2.61 9.39; Al -0.37 0.17 -9.92; Al -2.24 4.76 -8.47; Al -0.49 0.35 10.01; Al -2.29 4.94 8.51; Al -0.66 -3.85 9.37; Al -0.61 -3.99 -9.34; Ru 2.18 0.17 -10.02; Ru 2.07 0.36 10.09; Ru 1.94 -3.84 9.39; Ru 3.69 2.43 -9.39; Ru 3.66 2.61 9.38; Ru 1.97 -4.02 -9.39; Ru -2.98 0.17 -10.02; Al -4.06 2.46 -9.34; Al -4.11 2.59 9.37; Ru -3.10 0.36 10.09; Al 4.80 0.17 -9.91; Al 4.67 0.35 10.01; Ru 0.20 -2.05 10.89; Ru 0.30 -2.19 -10.89; Al -2.25 -2.23 -10.80; Al -2.35 -2.04 10.82; Al -5.53 0.17 -9.92; Al 2.81 -2.04 10.82; Al 2.91 -2.23 -10.80; Al -5.66 0.35 10.01; Al -0.53 4.21 -10.80; Al -0.63 4.41 10.82; Ru 2.02 4.25 -10.89; Ru -3.14 4.25 -10.89; Ru -4.97 -2.05 10.89; Ru -1.47 -0.14 -12.11; Al 1.08 -0.18 -12.16; Ru 5.37 -2.05 10.89; Ru 0.30 2.21 12.11; Al -2.29 2.25 11.99; Ru 7.24 0.36 10.09; Ru 7.35 0.18 -10.02; Al 2.88 2.25 11.99; Ru 3.69 -0.14 -12.11; Al 1.15 -4.19 11.99; Al -4.09 -0.18 -12.16; Ru -1.43 -4.23 12.11; Ru -4.87 2.21 12.11; Al 6.24 -0.18 -12.16; Ru -6.64 -0.14 -12.11"}, "run_times": ["relaxations with the learned potential PET-MAD, which propose the guest's sites, 3 runs (128 to 180 atoms): 138 to 353 s each on 16 vCPUs (AMD EPYC).", "r²SCAN relaxation, 13 runs (128 to 181 atoms): 93 to 684 s each on 8 vCPUs (AMD EPYC, Intel Xeon).", "r²SCAN single point, with a search for lower electronic states, in the DFT code, 7 runs (128 to 181 atoms): 162 to 1,619 s each on 16 vCPUs (AMD EPYC, Intel Xeon).", "r²SCAN single point, with a search for lower electronic states, in the DFT code, 2 runs (129 atoms): 32 to 33 s each on one H100.", "PBEsol stresses of the perfect crystal, for its lattice, in the DFT code (2 atoms): 5 s on 16 vCPUs (AMD EPYC).", "PBEsol single point, with a search for lower electronic states, in the DFT code, 5 runs (129 to 181 atoms): 22 to 33 s each on one H200.", "PBEsol single point, with a search for lower electronic states, in the DFT code (128 atoms): 22 s on one H100.", "RPBE stresses of the perfect crystal, for its lattice, in the DFT code (2 atoms): 5 s on 16 vCPUs (AMD EPYC).", "RPBE single point, with a search for lower electronic states, in the DFT code, 5 runs (129 to 181 atoms): 21 to 47 s each on one H200.", "RPBE single point, with a search for lower electronic states, in the DFT code (128 atoms): 21 s on one H100.", "r²SCAN relaxation (180 atoms): 804 s on 16 vCPUs (AMD EPYC).", "r²SCAN relaxation, 3 runs (180 to 181 atoms): 26 to 35 s each on one H200.", "r²SCAN single point, with a search for lower electronic states, in the DFT code, 2 runs (180 to 181 atoms): 44 to 51 s each on one H200."]}